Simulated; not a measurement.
{"formula": "AgSbOS", "space_group": "P2_1", "property": "refractive index and optical absorption", "method": {"name": "r²SCAN by independent particles, moved to HSE06's gap, without excitons, local fields, phonons or spin–orbit coupling", "program": "dft", "known_error": "In our tests on 54 crystals with direct gaps over 1.2 eV, it missed the refractive index measured below the gap by 3% on average, while Abbe numbers were about a quarter too high, and absorption near the edge was often only half the measured."}, "notes": ["If p, d or f levels of Sb form a band edge, spin–orbit coupling mixes them, which can brighten a weak or forbidden transition, though not one that parity forbids, and can shrink the spread between polarisations.", "The onsets share the error of HSE06's gap. In our tests on 80 compounds of Cu or Ag, HSE06 missed the measured gap by 0.35 eV on average, and was usually too narrow.", "Coordinates of k are in the reciprocal axes of the conventional cell.", "The remaining notes are on the crystal's structure and ground state.", "r²SCAN puts Cu's and Ag's filled d levels too high, so such a compound's gap is typically 0.6 to 1.1 eV too narrow, and can close."], "caution": "Some of these results are doubtful; see the notes after them.", "structure": {"cell": {"a": 5.421, "b": 5.346, "c": 12.207, "beta": 102.36}, "sites": [["Ag", "2a", 0.0095, 0.0693, 0.1691], ["Ag", "2a", 0.3005, 0, -0.0082], ["Sb", "2a", -0.0771, 0.5734, 0.5668], ["Sb", "2a", 0.4124, 0.111, 0.7134], ["O", "2a", 0.1897, -0.1684, 0.5623], ["O", "2a", 0.2198, 0.3116, 0.5789], ["S", "2a", 0.057, 0.0563, 0.8062], ["S", "2a", 0.4997, 0.0298, 0.1831]], "relaxed_in": "r²SCAN", "starting_structure": "a calculated one from the Open Quantum Materials Database"}, "values": {"refractive_index_at_long_wavelengths": 2.51, "electronic_permittivity": 6.31, "refractive_index_at_589_nm": 2.79, "refractive_index_at_589_nm_by_polarisation": {"along c": 2.66, "perpendicular to the bc plane": 2.79, "along b": 2.92}, "birefringence_at_long_wavelengths": 0.129, "birefringence_at_589_nm": 0.267, "abbe_number": null, "onset_of_direct_absorption_at_1_per_μm_eV": 2.01, "onset_above_band_gap_eV": 0.62, "onset_of_direct_absorption_at_10_per_μm_eV": 3.2, "direct_absorption_at_589_nm_per_μm": 2.8, "efficiency_of_an_ideal_solar_cell_0.5_μm_thick_by_direct_absorption_percent": 13.2}, "ground_state": {"method": "r²SCAN", "program": "dft", "energy_above_hull_meV_per_atom": 93, "magnetic_order": "none"}, "notes_on_the_results": {"notes": ["Every transition is moved up by 0.56 eV, which makes the least direct gap 1.98 eV, as in HSE06. The band gap in HSE06 is 1.39 eV, and without phonons nothing is absorbed between the two.", "The transition across r²SCAN's least direct gap, at a point near k = (0.5, 0.48, 0), is weak: its Kane energy 2|p|²/m is 0.45 eV, as a mean over polarisations. That is summed over the 2 transitions within about 0.03 eV of the lowest. The first transition at that point whose mean Kane energy is 1 eV or more lies 1.38 eV higher.", "Some polarisation reaches 1 per μm at 1.99 eV, and at 2.74 eV all of them do, a spread of 0.76 eV. The first polarisation lies along b and the last perpendicular to the ab plane, 90° apart.", "Up to 9 eV, the mean ε₂, smoothed by 0.1 eV, has peaks of 0.58 at 2.2 eV and 8.7 at 4.6 eV.", "Light of 589 nm lies above the direct gap, so the index there is the real part of a complex one, which we haven't tested and which can change fast with the wavelength. The mean index rises by 0.1457 from 656 to 486 nm, for an Abbe number of 12.3, which doesn't count, since the crystal absorbs at or near those wavelengths.", "Sunlight (AM1.5G) offers 33.1 mA/cm² above the band gap of 1.39 eV, of which a film 500 nm thick on a mirror, with no reflection at its front, absorbs 13.4 by direct transitions. With only the radiative loss of a perfect absorber with that gap, a film's efficiency would be 13.2%. With so indirect a gap a real film also absorbs with a phonon's help, as silicon does, and could be far more efficient.", "The remaining notes are on the crystal's structure and ground state.", "The crystal's relaxation moved far from the starting structure."]}, "run_times": {"this_property": ["HSE06 single point with band energies (16 atoms, 50 k-points, bands at 5 k-points): 51 s on 16 vCPUs (Intel Xeon).", "r²SCAN single point with independent-particle optics (16 atoms, 96 k-points, 158 bands, k·p interpolation between the k-points): 6.0 min on 4 vCPUs (Intel Xeon).", "r²SCAN single point with independent-particle optics (16 atoms, 96 k-points, 1 k-point for the optics, 24 empty bands): 2.9 min on 4 vCPUs (Intel Xeon).", "Together these used 49 vCPU-minutes."]}}